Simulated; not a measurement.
{"formula": "Fe3Al2Ge", "space_group": "P6_3/mmc", "property": "Bader charges", "method": {"name": "r²SCAN, with Bader's analysis of the density", "program": "our DFT code", "known_error": "In our tests on over 100 crystals, our DFT code's and VASP's mean charges of an element differed by 0.01 e in the median, and by about 0.3 e at most, in perchlorates, where our DFT code's match a calculation with all the electrons."}, "notes": ["A Bader charge is not an oxidation state: in a salt it's usually smaller, and in an alloy it also counts how the atoms share the space.", "Our own script averages the atoms' charges, and gives any maximum of the density on a bond between two like atoms of a non-metal or metalloid to those atoms.", "Electrons between the atoms, as in an electride, count as an atom's unless the density has a maximum there.", "The remaining notes are on the crystal's structure and ground state.", "r²SCAN puts the magnetic metals Cr, Fe and Co too low in energy beside many of their compounds, so one that has been made can seem unstable, most of all where that element is among its competing phases.", "r²SCAN can give a metal moments that are too large, or that the real one lacks, and can choose the wrong order."], "structure": {"cell": {"a": 4.905, "c": 7.535}, "sites": [["Fe", "6h", 0.1727, 0.3454, 0.25], ["Al", "4f", "1/3", "2/3", 0.5646], ["Ge", "2a", 0, 0, 0]], "relaxed_in": "r²SCAN", "starting_structure": "a calculated one from the Alexandria database"}, "values": {"mean_charges_e": {"Fe": -0.54, "Al": 1.22, "Ge": -0.83}, "mean_basin_volumes_Å3": {"Fe": 14.1, "Al": 9.8, "Ge": 16.6}}, "ground_state": {"method": "r²SCAN", "program": "our DFT code", "energy_above_hull_meV_per_atom": 52, "magnetic_order": "antiferromagnetic"}, "run_times": {"this_property": ["Our DFT code, r²SCAN single point with Bader charges (12 atoms, 700 k-points, spin-polarised): 35 s on 16 vCPUs (AMD EPYC)."]}}